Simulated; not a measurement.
{"material": "amorphous SiO₂/largely crystalline HfO₂ with an oxide layer of 75% Tb and 25% Mg", "family": "dipole layers between amorphous silica and largely crystalline hafnia", "design": {"dopant": "Tb", "codopant": "Mg", "share": 25}, "added_cations_1e14_per_cm2": {"Mg": 1.81, "Tb": 5.44}, "method": "Learned potentials made this structure. NEP89 quenched the two films, and PET-MAD relaxed them, and then, with every mass set to 25 u, melted the middle of the stack at 5000 K, held it at 3200 K for 4.5 ps, cooled it to 1400 K in 9 ps and then to 100 K, and relaxed it. r²SCAN in our DFT code at 500 eV (PAW, Γ point, dipole correction) then relaxed it for up to 12 steps, towards 0.12 eV/Å. Atoms tagged 0 stayed where the potentials put them, and those tagged 2 moved as one body. The undoped stacks' and crystalline oxides' values were calculated beforehand in our DFT code, with the same PAW files. A threshold shift is the vacuum step of a blank, which is the same stack with a layer of HfO₂, less this stack's. The learned potential is poor for open 4f shells, so it melted Y in place of Tb, and only the DFT relaxation tells the two apart. There Tb is trivalent, with its 4f electrons held in the core, so their levels are left out of the gap.", "check_against_measurements": "This method missed its check: for six elements, differences between mean shifts were 0.32 V off, where 0.25 was allowed and predicting no change gives 0.44. That supports a large change's direction, and not its size. The other quantities are unchecked. No measured shift was compared for Tb.", "limits": "There is no silicon channel, gate metal or fixed charge, and the layer was put at the interface by hand. The potentials have no explicit long-range electrostatics. PET-MAD's energies favour large dipoles more than r²SCAN's do, so it probably exaggerates differences between layers. The slab's free faces can set its gap. The melt's height is fixed by an assumed volume for each oxide, which the added thickness mostly repeats.", "note": "This is one small glass. Its step scatters from glass to glass by 0.6 to 1.2 V, depending on the layer, so only the mean of many is a prediction. A state's shares are as our DFT code divides it among the atoms, and another division would give other shares.", "caution": "Some of these results are doubtful; see the notes after them.", "zero_of_the_shifts": "The blank only adds HfO₂ to HfO₂, which should shift nothing, yet its vacuum step lies 0.26 ± 0.05 V from that of the stack with no layer, for an unknown cause. So the zero of these shifts is unsure by about that much, and those from the blank were mostly more negative than the measured ones.", "threshold_shift_of_all_cells_V": {"mean": -0.389, "standard_error": 0.071, "cells": 128, "mean_from_the_stack_with_no_layer": -0.124}, "r2SCAN": {"vacuum_step_hafnia_less_silica_eV": -1.551, "slab_gap_eV": 4.48, "highest_filled_state_shares": {"Si": 0.0, "O": 0.95, "Hf": 0.04, "Tb": 0.0, "Mg": 0.0}, "lowest_empty_state_shares": {"Si": 0.0, "O": 0.42, "Hf": 0.56, "Tb": 0.01, "Mg": 0.0}, "threshold_shift_V": -0.754, "largest_force_left_eV_per_angstrom": 0.068, "dopants": {"Mg": {"effective_coordination_number": 4.52, "oxygen_bond_angstrom": 2.012, "share_of_its_oxygens_on_Si": 0.33, "share_of_its_oxygens_on_Hf": 0.67}, "Tb": {"effective_coordination_number": 5.75, "oxygen_bond_angstrom": 2.303, "share_of_its_oxygens_on_Si": 0.39, "share_of_its_oxygens_on_Hf": 0.79}}, "Si_O_Si_bridges": 40, "oxygens_on_one_Si": 16, "O_O_bonds": 0}, "structure_from_the_learned_potentials": {"cell_angstrom": [10.5, 10.5, 29.0], "elements": "Si O Si Si Si O O Si O O Si O O O O O Si O Si O O O O Si O Si Si O O O O Si O O O Si Si Si O O O Si Si Si Si O Si O O O O O O Si O O Si O O O O O O O O O Si O O Si O O Hf Hf O O O O Hf O Hf O O O O O O O Hf O O O O Hf Hf O O O Hf Hf O O Hf Hf O O O Hf O O O O O O O Hf Hf O Hf O O O O O O O O Hf O Hf O Hf Hf O O Hf O Hf O Hf O Hf Hf O O O Tb O O Tb Tb Mg Tb O O O O O Mg Tb O O Tb", "tags": "0001010000011000011101010110001101000011101101101010110000110100111010112122212111221112112122221221222122112211222122111122111212112112212211111111111111111111111", "positions_angstrom": [[4.517, 4.554, 6.227], [3.075, 4.313, 6.92], [4.161, 9.939, 6.244], [9.009, 7.6, 16.262], [8.043, 7.101, 6.309], [4.334, 0.909, 10.225], [4.951, 3.144, 5.57], [3.866, 0.668, 8.725], [1.1, 3.578, 8.587], [8.564, 9.489, 8.675], [5.426, 1.963, 6.587], [9.55, 10.199, 11.091], [7.428, 4.842, 11.271], [9.339, 2.092, 8.315], [1.422, 2.11, 6.479], [8.844, 5.83, 5.713], [1.598, 0.598, 7.06], [6.846, 8.924, 13.389], [5.669, 0.53, 11.055], [7.086, 0.452, 10.191], [9.036, 8.365, 6.371], [5.789, 7.015, 11.876], [6.899, 2.22, 7.153], [10.035, 6.693, 13.554], [2.257, 0.732, 8.538], [6.444, 8.47, 11.899], [8.251, 9.822, 10.19], [7.51, 6.721, 7.807], [4.508, 1.939, 7.941], [8.569, 0.456, 6.418], [1.394, 9.867, 12.26], [10.284, 9.648, 12.451], [5.689, 4.797, 7.333], [4.947, 4.819, 12.299], [2.621, 10.382, 6.024], [6.006, 6.187, 8.106], [9.541, 4.578, 6.428], [8.461, 1.982, 6.934], [5.302, 9.474, 11.389], [5.68, 5.836, 9.659], [9.615, 10.459, 13.686], [9.264, 9.726, 7.208], [5.951, 5.494, 11.236], [8.817, 3.512, 14.739], [1.624, 3.633, 7.034], [1.347, 2.155, 14.898], [2.916, 1.802, 14.687], [5.227, 0.574, 5.772], [7.683, 8.458, 10.871], [0.638, 4.596, 6.169], [8.594, 3.255, 13.065], [5.017, 7.252, 7.385], [3.497, 1.332, 16.14], [2.505, 9.745, 13.451], [9.304, 4.631, 8.062], [4.519, 5.859, 5.236], [5.155, 7.275, 5.758], [0.322, 10.137, 7.253], [9.001, 6.881, 14.818], [1.644, 9.631, 14.832], [6.736, 7.377, 5.375], [0.981, 6.372, 14.216], [4.384, 8.617, 5.337], [4.37, 9.854, 7.883], [10.07, 8.054, 12.688], [9.665, 3.648, 10.54], [8.846, 4.302, 11.806], [8.979, 3.137, 5.912], [1.757, 2.544, 18.159], [10.008, 3.449, 8.947], [6.001, 1.418, 12.31], [9.648, 5.532, 12.488], [3.672, 2.786, 22.244], [1.823, 1.175, 19.574], [8.915, 1.375, 21.759], [3.674, 1.414, 23.719], [1.925, 3.904, 21.942], [5.544, 10.281, 17.994], [0.173, 2.79, 22.24], [7.128, 2.491, 20.134], [5.438, 1.238, 19.702], [10.194, 4.248, 15.056], [5.421, 1.376, 21.758], [3.67, 6.674, 23.689], [1.944, 4.925, 16.89], [3.452, 3.324, 14.446], [8.951, 2.578, 18.087], [1.927, 9.161, 21.93], [1.706, 4.483, 15.026], [5.59, 2.346, 17.952], [7.173, 4.234, 23.763], [2.043, 7.875, 17.916], [3.669, 4.232, 23.764], [0.176, 8.044, 22.21], [5.421, 5.382, 23.328], [8.921, 3.901, 21.948], [10.236, 8.669, 16.33], [3.678, 9.47, 23.748], [8.925, 0.12, 23.336], [7.145, 9.095, 18.512], [5.42, 3.902, 21.952], [0.175, 4.234, 23.757], [7.175, 8.041, 22.215], [5.285, 4.492, 14.768], [0.172, 6.674, 23.682], [5.418, 6.629, 21.736], [3.743, 2.49, 20.055], [8.98, 6.277, 19.661], [5.43, 9.159, 21.933], [1.925, 6.634, 21.732], [8.818, 1.971, 15.277], [0.035, 5.13, 19.438], [7.17, 1.416, 23.72], [0.177, 9.472, 23.748], [0.174, 1.415, 23.709], [3.806, 8.936, 18.3], [3.677, 8.041, 22.212], [7.17, 6.674, 23.691], [5.416, 1.133, 16.316], [3.744, 7.789, 20.052], [3.886, 5.25, 19.323], [6.508, 10.345, 15.372], [8.917, 6.63, 21.733], [7.179, 9.471, 23.754], [4.194, 8.69, 16.198], [3.353, 5.746, 14.658], [0.059, 7.734, 19.987], [1.924, 5.382, 23.321], [8.891, 10.08, 18.104], [7.17, 2.788, 22.245], [0.111, 2.454, 20.176], [5.942, 8.34, 15.179], [8.922, 5.382, 23.323], [5.507, 7.729, 18.228], [5.18, 4.602, 16.695], [5.428, 0.12, 23.337], [1.928, 1.378, 21.757], [8.885, 1.254, 19.649], [8.925, 9.159, 21.931], [1.928, 0.12, 23.334], [7.336, 7.769, 20.048], [0.215, 9.103, 18.413], [5.454, 6.379, 19.674], [7.139, 10.498, 19.932], [7.507, 8.227, 16.465], [0.138, 10.476, 19.912], [3.592, 3.614, 17.95], [5.767, 6.506, 14.523], [3.294, 0.684, 13.568], [7.479, 0.934, 13.744], [0.066, 0.497, 15.678], [0.142, 3.494, 18.467], [7.205, 3.831, 17.558], [9.156, 6.858, 17.714], [3.58, 0.007, 19.53], [7.175, 5.308, 19.202], [3.422, 8.403, 13.476], [1.448, 10.468, 17.737], [4.205, 6.609, 13.102], [1.922, 6.303, 19.513], [7.575, 4.364, 15.377], [5.952, 2.445, 14.97], [2.317, 7.63, 15.57]]}, "structure_after_r2SCAN": {"cell_angstrom": [10.5, 10.5, 29.0], "elements": "Si O Si Si Si O O Si O O Si O O O O O Si O Si O O O O Si O Si Si O O O O Si O O O Si Si Si O O O Si Si Si Si O Si O O O O O O Si O O Si O O O O O O O O O Si O O Si O O Hf Hf O O O O Hf O Hf O O O O O O O Hf O O O O Hf Hf O O O Hf Hf O O Hf Hf O O O Hf O O O O O O O Hf Hf O Hf O O O O O O O O Hf O Hf O Hf Hf O O Hf O Hf O Hf O Hf Hf O O O Tb O O Tb Tb Mg Tb O O O O O Mg Tb O O Tb", "tags": "0001010000011000011101010110001101000011101101101010110000110100111010112122212111221112112122221221222122112211222122111122111212112112212211111111111111111111111", "positions_angstrom": [[4.517, 4.554, 6.227], [3.075, 4.313, 6.92], [4.161, 9.939, 6.244], [9.364, 7.44, 16.194], [8.043, 7.101, 6.309], [4.34, 0.904, 10.227], [4.951, 3.144, 5.57], [3.866, 0.668, 8.725], [1.1, 3.578, 8.587], [8.564, 9.489, 8.675], [5.426, 1.963, 6.587], [9.478, 10.143, 11.136], [7.488, 4.947, 11.308], [9.339, 2.092, 8.315], [1.422, 2.11, 6.479], [8.844, 5.83, 5.713], [1.598, 0.598, 7.06], [6.917, 8.762, 13.347], [5.666, 0.552, 11.082], [7.056, 0.419, 10.186], [9.036, 8.365, 6.371], [5.683, 6.997, 11.834], [6.899, 2.22, 7.153], [10.261, 6.626, 13.477], [2.257, 0.732, 8.538], [6.397, 8.423, 11.869], [8.208, 9.78, 10.186], [7.51, 6.721, 7.807], [4.508, 1.939, 7.941], [8.569, 0.456, 6.418], [1.424, 9.907, 12.152], [10.341, 9.617, 12.424], [5.689, 4.797, 7.333], [4.984, 4.743, 12.275], [2.621, 10.382, 6.024], [6.006, 6.187, 8.106], [9.541, 4.578, 6.428], [8.461, 1.982, 6.934], [5.291, 9.511, 11.476], [5.702, 5.807, 9.65], [9.721, 10.41, 13.703], [9.264, 9.726, 7.208], [5.956, 5.475, 11.229], [8.986, 3.525, 14.618], [1.624, 3.633, 7.034], [1.498, 2.122, 14.784], [3.065, 1.723, 14.551], [5.227, 0.574, 5.772], [7.6, 8.404, 10.799], [0.638, 4.596, 6.169], [8.696, 3.261, 12.986], [5.017, 7.252, 7.385], [3.637, 1.184, 15.969], [2.581, 9.752, 13.297], [9.304, 4.631, 8.062], [4.519, 5.859, 5.236], [5.155, 7.275, 5.758], [0.322, 10.137, 7.253], [9.226, 6.753, 14.745], [1.795, 9.772, 14.732], [6.736, 7.377, 5.375], [1.206, 6.303, 14.135], [4.384, 8.617, 5.337], [4.37, 9.854, 7.883], [10.226, 8.018, 12.662], [9.672, 3.629, 10.52], [8.904, 4.344, 11.761], [8.979, 3.137, 5.912], [2.026, 1.86, 17.999], [10.008, 3.449, 8.947], [6.058, 1.457, 12.309], [9.818, 5.51, 12.394], [4.013, 2.292, 22.121], [2.239, 0.651, 19.525], [9.256, 0.882, 21.636], [4.015, 0.92, 23.595], [2.266, 3.41, 21.819], [5.85, 9.865, 17.949], [0.514, 2.296, 22.116], [7.5, 2.052, 19.958], [5.799, 0.783, 19.6], [10.358, 4.243, 14.963], [5.762, 0.882, 21.635], [4.011, 6.18, 23.566], [2.046, 4.348, 16.997], [3.645, 3.246, 14.404], [9.374, 1.996, 17.868], [2.268, 8.667, 21.807], [1.899, 4.375, 15.065], [5.809, 1.871, 17.823], [7.514, 3.741, 23.639], [2.37, 7.284, 17.744], [4.01, 3.738, 23.641], [0.517, 7.55, 22.087], [5.762, 4.888, 23.205], [9.262, 3.407, 21.824], [10.643, 8.464, 16.196], [4.02, 8.976, 23.625], [9.267, -0.374, 23.213], [7.456, 8.668, 18.453], [5.762, 3.408, 21.829], [0.516, 3.74, 23.634], [7.516, 7.547, 22.091], [5.478, 4.341, 14.822], [0.513, 6.18, 23.559], [5.759, 6.135, 21.613], [4.035, 2.026, 19.926], [9.271, 5.836, 19.522], [5.771, 8.665, 21.81], [2.266, 6.14, 21.609], [8.972, 2.004, 15.198], [0.26, 4.654, 19.268], [7.511, 0.922, 23.596], [0.518, 8.978, 23.625], [0.516, 0.921, 23.586], [4.049, 8.569, 18.281], [4.018, 7.548, 22.089], [7.511, 6.18, 23.568], [5.495, 0.625, 16.243], [4.068, 7.299, 19.919], [4.219, 4.754, 19.233], [6.913, 10.136, 15.358], [9.258, 6.137, 21.61], [7.52, 8.977, 23.63], [4.506, 8.73, 16.046], [3.495, 5.685, 14.846], [0.42, 7.261, 19.897], [2.265, 4.888, 23.198], [9.249, 9.626, 18.068], [7.511, 2.294, 22.122], [0.462, 1.989, 20.058], [6.263, 8.125, 15.176], [9.263, 4.888, 23.2], [5.8, 7.31, 18.024], [5.424, 4.3, 16.725], [5.769, -0.374, 23.214], [2.27, 0.884, 21.634], [9.262, 0.781, 19.522], [9.266, 8.665, 21.808], [2.269, -0.374, 23.211], [7.614, 7.288, 19.934], [0.587, 8.589, 18.358], [5.764, 5.932, 19.467], [7.485, 10.048, 19.869], [7.849, 7.994, 16.421], [0.514, 10.008, 19.771], [3.842, 3.107, 17.844], [5.916, 6.336, 14.479], [3.42, 0.67, 13.357], [7.584, 0.921, 13.72], [0.142, 0.519, 15.635], [0.524, 3.015, 18.31], [7.493, 3.243, 17.344], [9.597, 6.753, 17.672], [4.056, -0.484, 19.675], [7.534, 4.884, 18.911], [3.379, 8.336, 13.35], [2.238, 9.703, 17.931], [4.229, 6.485, 13.157], [2.236, 5.765, 19.345], [7.697, 4.278, 15.268], [6.146, 2.161, 15.12], [2.442, 7.743, 15.464]]}, "notes_on_the_results": {"known_limit": "Where our DFT code holds a lanthanide's 4f shell in the core, it uses pslibrary's PAW files with an added f projector. That projector was set by agreement with VASP, so a repeat in VASP isn't wholly independent. "}, "run_times": ["melt and quench of 2 cells with the learned potential PET-MAD, 64 runs (163 atoms): 2,876 to 5,284 s each on 4 vCPUs (AMD EPYC, Intel Xeon).", "r²SCAN relaxation in our DFT code, 128 runs (163 atoms): 132 to 1,214 s each on 16 vCPUs (AMD EPYC, Intel Xeon).", "HSE06 single point in our DFT code, 4 runs (163 atoms): 536 to 1,090 s each on 16 vCPUs (AMD EPYC, Intel Xeon)."]}